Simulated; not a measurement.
{"formula": "BaCaCuAl", "space_group": "R3m", "property": "one free layer's structure and bands, and the energy to peel it off the crystal", "method": {"name": "r²SCAN+rVV10", "program": "dft", "known_error": "In our tests its exfoliation energies lay within the wide scatter of measurements for three crystals and 35% under the one measurement for a fourth, and of gapless layers only graphene has been compared, whose work function it put 0.3 eV too low."}, "notes": ["Energies are for each Å² that the layer has in the crystal.", "The layer is polar, so its work functions are for its lower face and then its upper one, by the heights in its structure.", "The layer's values leave out spin–orbit coupling.", "The layer was relaxed with about 14 Å of vacuum between its images, keeping its symmetry, and wasn't tested for distortions or unstable vibrations. Its cell is converged to about 0.3% by its stress, with any steps made between relaxations in fixed cells.", "The space group and the ground state are the bulk crystal's, as are the sizes of the errors in the later notes, though their warnings about the method hold for the layer too."], "caution": "Some of these results are doubtful; see the notes after them.", "values": {"exfoliation_energy_meV_per_Å2": 36.9, "exfoliation_energy_meV_per_atom": 151, "layer_band_gap_eV": 0.0, "layer_states_at_fermi_level_per_eV_per_atom": 0.47, "layer_work_function_eV": [2.67, 2.56], "layer_step_in_vacuum_level_eV": 0.11, "layer_magnetic_order": null, "layer_thickness_between_outermost_nuclei_Å": 3.93, "layer_strain_when_freed_percent": 2.2, "layer_spacing_in_the_crystal_Å": 7.99, "shortest_contact_between_layers_Å": 4.5}, "structure": {"free_layer": {"layer_group_in_its_standard_setting": "p3m1", "cell": {"a": 4.445, "b": 4.445, "gamma": 120.0}, "columns": ["element", "x", "y", "height_Å"], "atoms": [["Ba", 0.0, 0.0, -1.966], ["Ca", 0.0, 0.0, 1.966], ["Cu", 0.3333, 0.6667, 0.272], ["Al", 0.6667, 0.3333, 0.239]], "relaxed_in": "r²SCAN+rVV10"}, "bulk_crystal": {"cell": {"a": 4.349, "c": 23.968}, "sites": [["Ba", "3a", 0, 0, 0], ["Ca", "3a", 0, 0, 0.1774], ["Cu", "3a", 0, 0, 0.4342], ["Al", "3a", 0, 0, 0.7651]], "relaxed_in": "r²SCAN+rVV10", "starting_structure": "a calculated one from the Alexandria database"}}, "ground_state": {"method": "r²SCAN+rVV10", "program": "dft", "energy_above_hull_meV_per_atom": 96, "magnetic_order": "ferromagnetic", "kind_of_order_is_decided_in_this_method": false}, "notes_on_the_results": {"notes": ["Those differ slightly, which adds to the error of any difference between the runs, and can by itself fail a check.", "The crystal's moments died in the free layer, and its values are without them. But its runs passed through a lower state on the way, so it may well be magnetic, and no order is given.", "The shortest contact between the crystal's layers is Ba–Ca, which may be partly a chemical bond, unlike those in the van der Waals crystals of our tests.", "The remaining notes are on the crystal's structure and ground state.", "The magnetic order is undecided, since no order with opposed spins was tried. DFT often gives a metal weak moments that the real one lacks, so this one's may not be real."]}, "run_times": {"this_property": ["r²SCAN+rVV10 single point, 4 runs (4 atoms, 1,521 k-points, spin-polarised): 56 to 95 s each on 16 vCPUs (AMD EPYC), summing to 4.7 min.", "r²SCAN+rVV10 single point, 2 runs (4 atoms, 169 k-points, cell with vacuum): 26 s and 82 s (spin-polarised) on 4 vCPUs (AMD EPYC).", "r²SCAN+rVV10 relaxation in a fixed cell, 4 runs (4 atoms, 169 k-points, spin-polarised, cell with vacuum, 4 steps): 75 s to 2.1 min each on 16 vCPUs (AMD EPYC), summing to 6.8 min.", "r²SCAN+rVV10 relaxation in a fixed cell (4 atoms, 169 k-points, cell with vacuum, 3 steps): 49 s on 4 vCPUs (AMD EPYC).", "r²SCAN+rVV10 single point with band energies (4 atoms, 169 k-points, bands at 111 k-points, cell with vacuum): 22 s on 16 vCPUs (AMD EPYC).", "Together these used 3.4 vCPU-hours."]}}